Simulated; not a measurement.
{"formula": "NaHgAlCl6", "space_group": "C2", "property": "effective masses", "method": {"name": "r²SCAN+rVV10 without spin–orbit coupling or phonons, as the bare bands' conductivity masses, averaged over each edge's carriers at 300 K", "program": "The DFT code and BoltzTraP2 26.3.1", "known_error": "We have no test on bands as narrow as its holes', whose masses depend strongly on the functional, and whose real carriers often hop as small polarons, while in our tests the electrons' masses of 12 semiconductors were 8% off HSE06's."}, "notes": ["A carrier's mass is the harmonic mean over directions.", "The distance to the next band is the least at one k-point, among the states within 0.1 eV of the edge.", "Coordinates of k are in the reciprocal axes of the conventional cell.", "The remaining notes are on the crystal's structure and ground state.", "The gap of a halide in r²SCAN+rVV10 is typically 25 to 35% too narrow, by our tests."], "caution": "The crystal's structure or ground state is in some doubt; see the notes after the results.", "structure": {"cell": {"a": 6.491, "b": 13.791, "c": 5.843, "beta": 100.05}, "sites": [["Na", "2a", 0, 0, 0], ["Hg", "2b", 0, 0.34, 0.5], ["Al", "2a", 0, 0.5913, 0], ["Cl", "4c", 0.1816, 0.8351, 0.2578], ["Cl", "4c", 0.2243, 0.659, 0.824], ["Cl", "4c", 0.1937, 0.5023, 0.2597]], "relaxed_in": "r²SCAN+rVV10", "starting_structure": "a calculated one from the Alexandria database"}, "values": {"electron_mass_mₑ": 0.67, "electron_masses_by_direction_mₑ": {"along [101]": 0.34, "at 7° from [10−1]": 1.3, "along b": 1.4}, "electron_mass_within_layers_mₑ": 0.54, "electron_density_of_states_mass_mₑ": 0.79, "effective_density_of_conduction_states_at_300_K_per_cm3": 1.8e+19, "conduction_bottom_at": "Γ", "distance_to_the_next_conduction_band_eV": 2.54, "hole_mass_mₑ": 5.3, "hole_masses_by_direction_mₑ": {"normal to the bc plane": 2.3, "along c": 12, "along b": 21}, "hole_mass_within_layers_mₑ": 3.9, "hole_density_of_states_mass_mₑ": 7.5, "effective_density_of_valence_states_at_300_K_per_cm3": 5.2e+20, "valence_top_at": "near k = (0.52, 0, 0.11)", "distance_to_the_next_valence_band_eV": 0.11}, "ground_state": {"method": "r²SCAN+rVV10", "program": "dft", "energy_above_hull_meV_per_atom": 60, "magnetic_order": "none"}, "notes_on_the_results": {"notes": ["The remaining notes are on the crystal's structure and ground state.", "The crystal's relaxation moved far from the starting structure."]}, "run_times": {"this_property": ["r²SCAN+rVV10 single point with band energies, 5 runs (9 atoms, 36 k-points): from 12 s (bands at 286 k-points) to 30 s (bands at 320 k-points) on 16 vCPUs, summing to 90 s.", "r²SCAN+rVV10 single point with band energies (9 atoms, 36 k-points, bands at 1 k-point): 6 s on 4 vCPUs (Intel Xeon).", "BoltzTraP2, band interpolation and Boltzmann transport (9 atoms, 5 bands, 579 irreducible k-points): 8 s on 4 vCPUs (AMD EPYC).", "Together these used 25 vCPU-minutes."]}}